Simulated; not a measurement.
{"formula": "LaPtP", "space_group": "I4_1md", "property": "electric field gradients and quadrupole couplings", "method": {"name": "r²SCAN", "program": "dft", "known_error": "In our tests on 74 crystals, 83 quadrupole couplings of various elements lay typically 10% from the measured ones, and within 25% four times in five, though small ones can be far off."}, "notes": ["The gradients are for atoms at rest. Vzz is the tensor's principal value of largest size. A coupling is the size of eQVzz/h, for the isotope's tabulated quadrupole moment Q (Stone, IAEA, INDC(NDS)-0833, 2021).", "Spin–orbit coupling is left out, which can move the gradients at and beside Pt. In our tests it moved some heavy elements' by next to nothing, and Bi's in Bi₂Se₃ by over half."], "caution": "Some of these results are doubtful; see the notes after them.", "values": {"sites": {"La": {"Vzz_1e21_V_per_m2": -1.98, "asymmetry": 0.37, "Vzz_axis": "at right angles to c", "isotope": "139La", "quadrupole_coupling_size_MHz": 9.85, "highest_NQR_line_MHz": 2.08}, "Pt": {"Vzz_1e21_V_per_m2": null}, "P": {"Vzz_1e21_V_per_m2": -4.05, "asymmetry": 0.16}}}, "structure": {"cell": {"a": 4.18, "c": 14.571}, "sites": [["La", "4a", 0, 0, 0], ["Pt", "4a", 0, 0, 0.4143], ["P", "4a", 0, 0, 0.5828]], "relaxed_in": "r²SCAN", "starting_structure": "a calculated one from the Alexandria database"}, "ground_state": {"method": "r²SCAN", "program": "dft", "energy_above_hull_meV_per_atom": 0, "magnetic_order": "none"}, "notes_on_the_results": {"notes": ["In 10²¹ V/m², Vzz comes out as +48.7 (asymmetry 0.03) at Pt. That isn't given as a value, since it's what is left of large parts that cancel, on which our codes have disagreed.", "At P, a coarser mesh of k-points may change the gradient by up to a quarter, or by 0.04 × 10²¹ V/m² where it is small."]}, "run_times": {"this_property": ["r²SCAN single point with electric field gradients (6 atoms, 3,087 k-points): 14 s on 16 vCPUs (AMD EPYC).", "r²SCAN single point with electric field gradients (6 atoms, 1,728 k-points): 25 s on 4 vCPUs (AMD EPYC).", "Together these used 5.4 vCPU-minutes."]}}